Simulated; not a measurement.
{"formula": "ScHfWO6", "space_group": "P4_2nm", "property": "refractive index and optical absorption", "method": {"name": "r²SCAN+U by independent particles, moved to HSE06's gap, without excitons, local fields, phonons or spin–orbit coupling", "program": "dft", "known_error": "We have no test on magnets, and in our tests on 54 other crystals with direct gaps over 1.2 eV, it missed the refractive index measured below the gap by 3% on average."}, "notes": ["Those differ slightly, which adds to the error of any difference between the runs, and can by itself fail a check.", "In a magnet one shift for all transitions is crude, and those within an ion's own shell, which colour many such crystals, are missing. If p, d or f levels of W form a band edge, spin–orbit coupling mixes them, which can brighten a weak or forbidden transition, though not one that parity forbids, and can shrink the spread between polarisations.", "Spin–orbit coupling, which is left out, may change the gap and this spectrum.", "The onsets share the error of HSE06's gap. In our one test on a magnet of a 4d or 5d metal HSE06's gap was about 2 eV wider than the measured one, and in 44 magnetic insulators of 3d metals it missed by 0.7 eV on average.", "The remaining notes are on the crystal's structure and ground state.", "The gap in r²SCAN+U may be too narrow, but a U on Mo or W can also open a gap in a crystal that is really a metal.", "The magnetic orders were compared without spin–orbit coupling, which is strong on W, and can change which is lowest.", "r²SCAN+U can choose the wrong magnetic order, or give one to a crystal that really has none.", "A U can give moments to a compound with one d electron that really has none, as it does the metal SrVO₃, and VO₂, whose ions really pair."], "caution": "Some of these results are doubtful; see the notes after them.", "values": {"refractive_index_at_long_wavelengths": 2.25, "electronic_permittivity": 5.06, "refractive_index_at_589_nm": 2.38, "refractive_index_at_589_nm_by_polarisation": {"across c": 2.36, "along c": 2.42}, "birefringence_at_long_wavelengths": 0.047, "birefringence_at_589_nm": 0.076, "abbe_number": null, "onset_of_direct_absorption_at_1_per_μm_eV": 2.14, "onset_above_band_gap_eV": 0.23, "onset_of_direct_absorption_at_10_per_μm_eV": 4.09, "direct_absorption_at_589_nm_per_μm": 0.92, "efficiency_of_an_ideal_solar_cell_0.5_μm_thick_by_direct_absorption_percent": 13.1}, "structure": {"cell": {"a": 4.743, "c": 9.585}, "sites": [["Sc", "2a", 0, 0, 0], ["Hf", "2a", 0, 0, 0.3393], ["W", "2a", 0, 0, 0.67], ["O", "4c", 0.1912, 0.1912, 0.5079], ["O", "4c", 0.1934, 0.1934, 0.8303], ["O", "4c", 0.2123, 0.2123, 0.1732]], "relaxed_in": "r²SCAN+U (U = 3 eV on W)", "starting_structure": "a calculated one from the Alexandria database"}, "ground_state": {"method": "r²SCAN+U", "program": "dft", "energy_above_hull_meV_per_atom": 33, "magnetic_order": "antiferromagnetic"}, "notes_on_the_results": {"notes": ["Every transition is moved down by 0.09 eV, which makes the least direct gap 1.91 eV, as in HSE06. That is also its band gap.", "The transition across r²SCAN+U's least direct gap is forbidden or nearly so: its Kane energy 2|p|²/m is under 0.01 eV. The first transition at that point whose mean Kane energy is 1 eV or more lies 2.21 eV higher.", "Some polarisation reaches 1 per μm at 2.00 eV, and at 2.17 eV all of them do, a spread of 0.16 eV. By axis, it is first reached at 2.10 eV across c and 2.16 eV along c. In between, the strongest absorption falls back to 1.1 per μm, at 2.12 eV.", "Up to 9 eV, the mean ε₂, smoothed, has peaks of 0.30 at 2.3 eV, 0.38 at 3.4 eV, 5.4 at 4.8 eV and 5.2 at 6.3 eV.", "Light of 589 nm lies above the direct gap, so the index there is the real part of a complex one, which we haven't tested and which can change fast with the wavelength. The mean index rises by 0.0495 from 656 to 486 nm, for an Abbe number of 27.9, which doesn't count, since the crystal absorbs at or near those wavelengths.", "Sunlight (AM1.5G) offers 16.7 mA/cm² above the band gap of 1.91 eV, of which a film 500 nm thick on a mirror, with no reflection at its front, absorbs 8.9. With only the radiative loss of a perfect absorber with that gap, a film's efficiency would be 13.1%.", "The order of its spins splits polarisations that the given structure makes alike, so the spread of the onsets is unsure, and the birefringence may owe something to that order.", "HSE06 can hold up moments and open a false gap in a compound of a 4d or 5d metal that is really a metal, as many ruthenates and molybdates are."]}, "run_times": {"this_property": ["HSE06 single point with band energies (36 atoms, 45 k-points, bands at 10 k-points, spin-polarised): 4.2 min on 32 vCPUs (AMD EPYC).", "PBEsol+U single point, 2 runs (36 atoms, 12 k-points, spin-polarised): 24 to 36 s each on 4 vCPUs (AMD EPYC).", "PBEsol+U search for the lowest filling of the orbitals (36 atoms, 12 k-points, spin-polarised, light settings): 68 s on 16 vCPUs (AMD EPYC).", "HSE06 single point with band energies (36 atoms, 45 k-points, bands at 10 k-points, spin-polarised): 21 min on 32 vCPUs (AMD EPYC).", "r²SCAN+U single point with independent-particle optics, 2 runs (36 atoms, 96 k-points, spin-polarised): 4.1 min (1 k-point for the optics, 109 empty bands) and 62 min (158 empty bands) on 16 vCPUs (AMD EPYC).", "Together these used 31 vCPU-hours."]}}